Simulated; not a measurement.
{"formula": "Ag3VO4", "space_group": "Pmn2_1", "property": "band gap", "method": {"name": "HSE06, without phonons or spin–orbit coupling, but for the values that name the coupling", "program": "dft", "known_error": "In our tests on 25 oxides of early transition metals to which it gave 2 to 4 eV, HSE06 missed the measured gap, mostly an edge of absorption, by 0.4 eV on average, and was usually too wide."}, "caution": "The crystal's structure or ground state is in some doubt; see the notes after the results.", "values": {"band_gap_eV": 2.26, "gap_type": "direct", "valence_top_at": "Γ", "conduction_bottom_at": "Γ", "least_direct_gap_eV": 2.26, "band_gap_with_spin_orbit_eV": 2.23}, "structure": {"cell": {"a": 6.898, "b": 6.221, "c": 5.585}, "sites": [["Ag", "2a", 0, 0.1926, 0], ["Ag", "4b", 0.2163, 0.3015, 0.4676], ["V", "2a", 0, 0.8007, 0.468], ["O", "2a", 0, 0.0497, 0.6025], ["O", "2a", 0, 0.8276, 0.1629], ["O", "4b", 0.2044, 0.6613, 0.56]], "relaxed_in": "r²SCAN", "starting_structure": "a calculated one from the Open Quantum Materials Database"}, "ground_state": {"method": "r²SCAN", "program": "dft", "energy_above_hull_meV_per_atom": 34, "band_gap_eV": 1.15, "magnetic_order": "none"}, "notes_on_the_results": {"notes": ["The gap with spin–orbit coupling is HSE06's, less the 0.03 eV that the coupling takes from the gap in r²SCAN on this structure.", "The remaining notes are on the crystal's structure and ground state.", "The crystal lies 34 meV per atom above another structure of this formula, a measured one (COD 4001677) in space group C2/c."]}, "run_times": {"this_property": ["HSE06 single point (16 atoms, 64 k-points): 34 s on 16 vCPUs (Intel Xeon).", "r²SCAN+SOC single point with band energies (16 atoms, 48 k-points, with a search for the band edges over many further k-points): 76 s on 16 vCPUs (Intel Xeon).", "Together these used 29 vCPU-minutes.", "Of these, the runs added for a study of the band edges with spin–orbit coupling (methods run: r²SCAN+SOC) used 20 vCPU-minutes.", "A calculation may also rest on runs that weren't added for it."]}}